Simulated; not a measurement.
{"formula": "V2GaN", "space_group": "P6_3/mmc", "property": "magnetic ordering temperature, exchange couplings and magnons", "method": {"name": "r²SCAN linear response, with a classical Monte Carlo", "program": "The DFT code and UppASD 6.0.2"}, "notes": ["The spins are turned slightly, with all the electrons free to relax, and the energy is mapped on E = −Σ J e·e over pairs of unit vectors, so a positive J favours parallel spins.", "The model leaves out anisotropy, which can hold a collinear order against a small gain.", "The Curie–Weiss temperature is much rougher than an ordering temperature, and can have the wrong sign where couplings compete.", "A coupling's neighbours are the number of such pairs that an atom of its first site has, on average.", "The remaining notes are on the crystal's structure and ground state.", "r²SCAN can give a metal moments that are too large, or that the real one lacks, and can choose the wrong order."], "caution": "Some of these results are doubtful; see the notes after them.", "values": {"neel_temperature_K": null, "mean_field_temperature_K": null, "curie_weiss_temperature_K": -482, "model_keeps_the_order": false, "magnon_bandwidth_meV": null, "mean_spins_with_what_they_induce_μB": {"V": 0.97}, "chief_couplings": [{"pair": "V–V", "distance_Å": 2.81, "neighbours": 3, "spins": "33% opposed", "J_meV": -9.0}, {"pair": "V–V", "distance_Å": 2.88, "neighbours": 6, "spins": "67% opposed", "J_meV": -12.6}, {"pair": "V–V", "distance_Å": 4.02, "neighbours": 3, "spins": "opposed", "J_meV": -4.7}, {"pair": "V–V", "distance_Å": 4.24, "neighbours": 1, "spins": "parallel", "J_meV": 22.2}, {"pair": "V–V", "distance_Å": 4.98, "neighbours": 6, "spins": "67% opposed", "J_meV": -3.1}, {"pair": "V–V", "distance_Å": 5.13, "neighbours": 6, "spins": "67% opposed", "J_meV": -3.1}, {"pair": "V–V", "distance_Å": 5.75, "neighbours": 2, "spins": "parallel", "J_meV": -3.4}, {"pair": "V–V", "distance_Å": 5.75, "neighbours": 4, "spins": "parallel", "J_meV": 0.0}]}, "structure": {"cell": {"a": 2.876, "c": 13.023}, "sites": [["V", "4f", "1/3", "2/3", 0.587], ["Ga", "2c", "1/3", "2/3", 0.25], ["N", "2a", 0, 0, 0]], "relaxed_in": "r²SCAN", "starting_structure": "a calculated one from the Materials Project"}, "ground_state": {"method": "r²SCAN", "program": "dft", "energy_above_hull_meV_per_atom": 7, "magnetic_order": "antiferromagnetic"}, "notes_on_the_results": {"notes": ["The state that began with all its spins parallel has lost its moments, and lies 10 meV per spin above this order in r²SCAN, which is far less than parallel spins do in the model. So its spins don't follow the model, and none of these values can be relied on.", "In this calculation it is a metal.", "All of one atom's couplings add up to: V +84.8 meV. In such a sum each counts as positive where it favours this order. The model fades them out between 12 and 24 Å, and each sum is of the faded ones, though the chief couplings are given whole. Pairs that the crystal's symmetry relates have different couplings in this order, which no Heisenberg model on a rigid lattice would give. One cause may be that the order strains the cell, so that the pairs' lengths differ from those listed by up to 0.02 Å. The couplings are therefore averaged, and then add up to: V +71.9 meV. In the model, parallel spins lie 98 meV per spin above this order, with the structure held.", "Cooled in UppASD, the model ends in a spiral or canted state, 1.8 meV per spin below this order. That gain is 4.9% of the cooled state's energy. In that state the V–V pairs at 2.88 Å that are parallel in this order have a mean cosine of +0.71, and the V–V pairs at 4.98 Å that are opposed in this order have a mean cosine of −0.38. That is for the averaged couplings. With those that were calculated, a small turn lowers this order's energy.", "In a classical Monte Carlo (UppASD) the cooled state orders at 151 K, against 292 K in mean field. Since that state isn't the collinear order that was calculated, neither of its temperatures is given as a value. Couplings from small turns may not hold so far from the calculated order, so they suggest only that turning some spins would lower it. Moments this small change their size as they turn, which the model leaves out, so the temperatures may be wrong by a factor of two or more.", "The response is on a k-mesh of 504 points, with a smearing of 0.1 eV.", "A metal's distant couplings converge slowly. In our test on 142 metals of up to 16 atoms, by the force theorem, a k-mesh 1.5 times as fine, with the couplings faded out by 36 Å, changed the mean-field temperature by a median 1%. It changed those stiffnesses and magnon speeds that we would give as values by a median 3%, and one in ten by over 14%, and it reversed the order's stability against small turns in 9 of the metals.", "The remaining notes are on the crystal's structure and ground state.", "In its magnetic order, a distortion strains the crystal by up to 0.3% and shifts atoms by up to 0.01 Å, which is averaged out in the structure that is given."]}, "run_times": {"this_property": ["r²SCAN single point (16 atoms, 80 k-points, spin-polarised, light settings): 14 s on 4 vCPUs (AMD EPYC).", "r²SCAN single point with exchange couplings (16 atoms, 504 k-points, spin-polarised): 16 min on 16 vCPUs (Intel Xeon).", "UppASD, classical Heisenberg Monte Carlo temperature scan with the model's ground state (8 spins and 9,852 couplings per cell, supercells of some thousands of spins): 12 min on 4 vCPUs (Intel Xeon).", "Together these used 5.0 vCPU-hours."]}}